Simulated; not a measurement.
{"formula": "BaIn4Sn2", "space_group": "Cmmm", "property": "Mössbauer parameters", "of": {"nucleus": "119Sn"}, "method": {"name": "r²SCAN", "program": "dft", "known_error": "In our tests its isomer shifts missed 27 measured ones by 0.12 mm/s on average, and its splittings were typically a quarter off, and too large for tin(II)."}, "notes": ["The parameters are for atoms at rest. Velocities are for the γ ray of 23.87 keV. The splitting has the sign of eQVzz, for the excited level's tabulated quadrupole moment Q of −132 mb (Stone, IAEA, INDC(NDS)-0833, 2021).", "The isomer shift is against CaSnO₃ or SnO₂, from the density at the nucleus by a straight line that is fitted to the measured shifts of 27 sites. How well it ranks similar crystals hasn't been tested.", "Spin–orbit coupling is left out, which can move the gradients at and beside In and Sn. In our tests it moved some heavy elements' by next to nothing, and Bi's in Bi₂Se₃ by over half.", "The remaining notes are on the crystal's structure and ground state.", "r²SCAN puts grey tin, the reference for Sn, about 0.1 eV per atom too far below white tin, the metal (against the real difference in Mehl et al., arXiv:2010.07168). So a metal's formation energy can be about 0.1 eV too high for each Sn atom, as our fit to measured intermetallics also finds, with a wide scatter. That changes its energy above the hull only where elemental Sn is a competing phase."], "structure": {"cell": {"a": 5.254, "b": 16.924, "c": 4.821}, "sites": [["Ba", "2a", 0, 0, 0], ["In", "4i", 0, 0.3006, 0], ["In", "4j", 0, 0.1826, 0.5], ["Sn", "4j", 0, 0.4144, 0.5]], "relaxed_in": "r²SCAN", "starting_structure": "a calculated one from the Alexandria database"}, "values": {"sites": {"Sn": {"isomer_shift_mm_per_s": 2.33, "quadrupole_splitting_mm_per_s": -0.48, "Vzz_1e21_V_per_m2": 5.48, "asymmetry": 0.59, "Vzz_axis": "along b (towards a neighbouring Sn)"}}}, "ground_state": {"method": "r²SCAN", "program": "dft", "energy_above_hull_meV_per_atom": 100, "magnetic_order": "none"}, "notes_on_the_results": {"notes": ["By Löwdin's projections, Sn's valence shell holds 1.43 s and 2.69 p electrons, of which the p orbital along the axis of Vzz holds 0.82 electrons, and the two across it 0.93 each on average. These counts move charge from anions to cations, so they compare only between sites with like neighbours, and to about 0.03 electron. In our tests an imbalance of under 0.2 electron followed the gradient poorly. In a few test crystals an s electron was worth about +3.6 mm/s of shift, and a p electron −0.4.", "The remaining notes are on the crystal's structure and ground state.", "Another structure of this formula, one from Alexandria in space group P4_2/mnm, lies 15 meV per atom below the crystal."]}, "run_times": {"this_property": ["r²SCAN single point with electric field gradients, 2 runs (7 atoms): 10 s (880 k-points) and 21 s (1,872 k-points) on 16 vCPUs (AMD EPYC).", "r²SCAN single point (7 atoms, 400 k-points): 26 s on 4 vCPUs (AMD EPYC).", "Together these used 10 vCPU-minutes."]}}